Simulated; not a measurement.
{"formula": "Y3CuSi3", "space_group": "C2/m", "property": "relaxed structure and formation energy", "method": {"name": "r²SCAN", "program": "dft", "known_error": "On alloys and other crystals with few anions or none in our tests, it missed measured formation enthalpies by 0.05 eV per atom and volumes by 1.5% on average. Its competing phases and elements may have used any of our builds. Put on one zero, their energies agreed within 0.13 meV per atom in nine of ten, but about one magnetic run in fifty ended in another state."}, "notes": ["A learned potential took the relaxation's first steps, and DFT finished it. No distortion of lower symmetry was looked for, except any that an order of spins or orbitals brings, so the crystal may be unstable against one.", "The hull is built from a list of measured and predicted phases of these elements, in the same method. Most of those were relaxed by a learned potential and then loosely by DFT, which in a few left the potential's cell as it was.", "In our tests the cohesive energies of 22 transition metals missed by 0.4 eV per atom on average, and a compound carries its elements' errors in proportion.", "The states at the Fermi level are averaged over about 0.1 eV.", "A label such as Y1 counts that element's sites, in the structure's order.", "The formation energy is relative to hcp Y (ferromagnetic in r²SCAN, unlike the real metal; the moments lower that metal by about 40 meV per Y atom), fcc Cu and diamond Si.", "Our list of phases has no other structure of this formula, so none was compared."], "caution": "Some of these results are doubtful; see the notes after them.", "structure": {"cell": {"a": 10.428, "b": 4.223, "c": 13.632, "beta": 110.77}, "sites": [["Y", "4i", 0.034, 0, 0.3802], ["Y", "4i", 0.1034, 0, 0.9228], ["Y", "4i", 0.247, 0, 0.2242], ["Cu", "4i", 0.2532, 0, 0.6004], ["Si", "4i", 0.3694, 0, 0.456], ["Si", "4i", 0.3892, 0, 0.9246], ["Si", "4i", 0.4565, 0, 0.7675]], "relaxed_in": "r²SCAN", "before_relaxation": {"source": "a calculated one from the Alexandria database", "space_group": "C2/m", "cell": {"a": 10.45, "b": 4.232, "c": 13.641, "beta": 110.7}, "sites": [["Y", "4i", 0.032, 0, 0.3796], ["Y", "4i", 0.1039, 0, 0.9233], ["Y", "4i", 0.2455, 0, 0.2241], ["Cu", "4i", 0.2547, 0, 0.6006], ["Si", "4i", 0.3691, 0, 0.4557], ["Si", "4i", 0.3879, 0, 0.9242], ["Si", "4i", 0.4597, 0, 0.7685]]}}, "values": {"formation_energy_eV_per_atom": -0.799, "energy_above_hull_meV_per_atom": 31, "cohesive_energy_eV_per_atom": 5.12, "band_gap_eV": 0.0, "states_at_fermi_level_per_eV_per_atom": 0.3, "unenhanced_sommerfeld_coefficient_mJ_per_K2_per_mol_of_atoms": 0.7, "density_g_per_cm3": 4.91, "volume_Å3_per_atom": 20.05, "magnetic_order": "antiferromagnetic", "kind_of_order_is_decided_in_this_method": true, "net_moment_μB_per_formula_unit": 0.0, "dimensions_of_bonding": 3, "is_polar": false, "nearest_neighbours_Å": {"Cu–Si": 2.45, "Si–Si": 2.48, "Y–Si": 2.92}, "neighbours": {"Y1": "7 Si at 2.94 to 3.28 Å, 4 Cu (2 at 3.01, 1 at 3.06 and 1 at 3.10 Å) and 4 Y (2 at 3.58 and 2 at 3.66 Å)", "Y2": "7 Si at 2.95 to 3.08 Å and 6 Y at 3.49 to 3.70 Å", "Y3": "6 Si at 2.92 to 3.05 Å, 2 Cu at 3.19 Å and 6 Y at 3.49 to 3.66 Å", "Cu": "4 Si (2 at 2.45, 1 at 2.50 and 1 at 2.65 Å) and 6 Y at 3.01 to 3.19 Å", "Si1": "3 Cu (2 at 2.45 and 1 at 2.65 Å), 1 Si at 2.56 Å and 6 Y at 2.96 to 3.28 Å", "Si2": "2 Si at 2.48 and 2.49 Å (104° apart) and 7 Y at 2.92 to 3.08 Å", "Si3": "1 Si at 2.48 Å, 1 Cu at 2.50 Å (Si–Si–Cu 112°) and 7 Y at 2.94 to 3.05 Å"}, "shortest_distances_of_other_pairs_Å": {"Cu–Cu": 3.44}, "lowest_mixture_of_other_formulas": [{"formula": "YSi", "space_group": "Cmcm", "share_of_atoms": 0.571, "formation_energy_eV_per_atom": -0.9, "structure_is_from": "the Materials Project"}, {"formula": "YCuSi", "space_group": "P6_3/mmc", "share_of_atoms": 0.429, "formation_energy_eV_per_atom": -0.736, "structure_is_from": "the Materials Project"}], "energy_above_that_mixture_meV_per_atom": 31}, "notes_on_the_results": {"notes": ["The relaxed crystal is itself among the listed phases, one from Alexandria.", "Only some starts reach its moments, and DFT often gives such a metal moments that the real one lacks, so this one's may not be real.", "It has no gap, as the valence and conduction bands overlap, by at least 0.52 eV."]}, "run_times": {"relaxation_and_ground_state": ["The learned potential PET-MAD, first guess at the structure, which DFT may not use (14 atoms): 12 s on 4 vCPUs (Intel Xeon).", "r²SCAN single point, 8 runs (14 atoms, spin-polarised): from 23 s to 84 s (both of those: 144 k-points, light settings) on 4 vCPUs, summing to 5.6 min.", "r²SCAN single point, 4 runs (14 atoms): from 4 s (144 k-points, light settings) to 49 s (400 k-points, spin-polarised) on 16 vCPUs, summing to 82 s.", "r²SCAN relaxation (14 atoms, 144 k-points, 6 steps): 4 s on one H100 GPU.", "r²SCAN relaxation (14 atoms, 144 k-points, spin-polarised, 5 steps): 35 s on 16 vCPUs (AMD EPYC).", "r²SCAN single point with band energies, 2 runs (14 atoms, 400 k-points, spin-polarised): 71 s (bands at 34 k-points) and 2.1 min (bands at 236 k-points) on 16 vCPUs.", "r²SCAN single point with band energies (14 atoms, 400 k-points, bands at 30 k-points, spin-polarised): 5 s on one H100 GPU.", "Together these used 1.8 vCPU-hours and 9 s of an H100."]}}